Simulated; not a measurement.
{"formula": "Sn2AsSe", "space_group": "I4_1/amd", "property": "optical response and colour of a metal", "method": {"name": "r²SCAN+rVV10", "program": "dft", "known_error": "In our tests on 21 metals, its reflectance near 633 nm missed the measured one by 4 percentage points in the median, but by 19 to 28 in copper, TiN and AuAl₂, and in an earlier test by 38 in VN."}, "notes": ["The spectrum is that of independent particles, without local fields or spin–orbit coupling. The free electrons' damping isn't calculated, but taken as 0.1 eV. The transitions between bands are smeared by 0.1 eV, and their lifetimes, which would smooth peaks and dips, are left out.", "A reflectance is a flat surface's at normal incidence, and the colour is that of its mirror reflection in daylight. They and ε are means over polarisations. The film is free-standing and has that mean ε, and the sunlight is AM1.5G. The sphere is far smaller than the wavelength, and a value for a range is a mean over photon energy.", "The lowest plasmon is taken as the first energy at which ε₁ rises through zero with an ε₂ under 2, or under 5 if that zero is sharp. The strongest peak of energy loss can lie far higher. Over 8 eV ε₁ often grazes zero, so the plasmon can be many eV wide, and another zero could have counted. Its energy hasn't been tested against measurement."], "structure": {"origin_choice": 2, "cell": {"a": 5.792, "c": 11.935}, "sites": [["Sn", "8e", 0, 0.25, 0.1142], ["As", "4a", 0, 0.75, 0.125], ["Se", "4b", 0, 0.25, 0.375]], "relaxed_in": "r²SCAN+rVV10", "starting_structure": "a calculated one from the Alexandria database"}, "values": {"unscreened_plasma_energy_of_free_electrons_eV": 5.75, "least_unscreened_plasma_energy_over_polarisations_eV": 3.49, "polarisation_of_plasmon_and_onset": "across c", "lowest_plasmon_eV": 15.9, "interband_onset_eV": null, "reflectance_percent": {"450 nm": 68, "550 nm": 66, "633 nm": 61, "650 nm": 61}, "permittivity_at_633_nm": {"ε1": 7.8, "ε2": 40}, "interband_ε2": {"0.5 eV": 32, "0.75 eV": 21, "1 eV": 18, "1.25 eV": 11, "1.5 eV": 17, "2 eV": 39, "3 eV": 18, "5 eV": 3.7}, "colour_CIELAB": {"L*": 85, "a*": -4, "b*": -3, "C*": 5}, "sunlight_absorbed_by_an_opaque_piece_percent": 35, "daylight_through_a_10_nm_film_percent": 9, "width_of_hyperbolic_range_eV": 0.39, "absorption_of_a_small_sphere_in_water_um2_per_um3": {"400 to 700 nm": 8.8, "700 to 1350 nm": 4.7}, "mean_interband_ε2_from_800_to_2500_nm": 18}, "ground_state": {"method": "r²SCAN+rVV10", "program": "dft", "energy_above_hull_meV_per_atom": 49, "magnetic_order": "none"}, "notes_on_the_results": {"notes": ["The free electrons' plasma energy is 5.75 eV (6.6 across c and 3.5 along c). The plasmon is given for light polarised across c, where the crystal conducts best. That polarisation's ε₁ first rises through zero at 1.49 eV, but with an ε₂ of 13 that is too damped to count as a plasmon. The lowest zero that is sharp, or has little loss, is the plasmon at 15.90 eV.", "Up to 8 eV, the mean ε₂ of the transitions between bands has local peaks of 41 at 2.2 eV and 4.6 at 6.9 eV. For light polarised across c, the ε₂ of the transitions between bands is already over 1 at 0.3 eV, the lowest energy that is looked at, so no onset is given. A clear window, in which it stays under 1 just above the plasmon, is looked for only where the plasmon lies under 5 eV.", "At 633 nm, depending on the polarisation, it reflects 58% across c and 67% along c, a contrast of 9 points.", "Between 0.5 and 5 eV, a small sphere of it in water absorbs with its most prominent peak at 1.44 eV, where its cross-section for each volume is 9.2 μm² per μm³ and ε is −3.5 + 12i for the polarisation that absorbs most. By 5 eV that cross-section has risen further, to 139. The sphere's plasmon needs ε₁ near −3.5 and a small ε₂.", "From 0.93 eV to 1.32 eV the crystal is hyperbolic: ε₁ is negative for one polarisation and positive for another, and in both larger in size than ε₂. The loss matters least at 1.16 eV, where ε is −27 + 16i across c and 28 + 11i along c. Its lower end is set by the positive ε₁, and just beyond it ε is 11 + 12i along c. Its upper end is set by the negative ε₁, and just beyond it ε is −12 + 12i across c."]}, "run_times": {"this_property": ["r²SCAN+rVV10 single point with independent-particle optics (8 atoms, 288 k-points, 144-point k-mesh for the optics, 116 bands, k·p interpolation between the k-points): 89 s on 4 vCPUs (AMD EPYC)."]}}